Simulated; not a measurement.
{"fragment": "CHCHCHCHCHC", "formula": "C6H5", "face": "CsCl-type RuSi(110)", "about": "Part of a network of reactions for the thermal atomic layer deposition of RuSi on itself. The slab was cut from the crystal at rev-vdW-DF2's lattice (a = 2.931 Å), and is 6.3 Å thick, with its lowest 50% of atoms held and Ru and Si outermost. In rev-vdW-DF2 it had the lowest surface energy of 8 endings of 5 low-index faces that aren't polar, each in its smallest cell, at chemical potentials midway between those of the film's equilibria with its two neighbouring solids. In rev-vdW-DF2's tests of this slab with Cl, CO and an adatom, a finer k-mesh than the energies' moved an energy of adsorption by up to 0.03 eV (1.5%), a wider cell (where the site was the same) by 0.02 eV (1.1%), and more held layers by 0.04 eV (2.2%), where the percentages are of those energies' mean size. The film is taken to be this form of the crystal, though it may grow in another, or be amorphous.", "method": "Plane-wave PAW DFT. rev-vdW-DF2 made the structures and vibrations, from starts that learned potentials proposed, and r²SCAN+rVV10, optB88-vdW and RPBE are single points on those structures. optB88-vdW is close kin to rev-vdW-DF2, so their agreement shows little, and RPBE has no dispersion, so it binds large fragments too weakly. A star marks what is adsorbed. Each fragment is alone in its cell on a clean face, where a film that grows is crowded and rough. Energies are electronic, with no zero-point energy unless they say so. The slab is Ru32Si32, with its lowest 32 atoms held, in a cell of 0.97 nm² by 22.5 Å, with a dipole correction. Its k-mesh is 2×2 shifted for structures and 3×3 for energies, which are extrapolated from a Gaussian smearing of 0.2 eV. Each energy had a search for lower electronic states. rev-vdW-DF2's also tested for a magnet, and the other methods have spin only where it found one. Free molecules and solids were relaxed in rev-vdW-DF2 too, in cells and meshes of their own, and each method has one cutoff for them and the slab. Atoms count as bonded within 1.22 times the sum of their covalent radii plus 0.1 Å, and hollows of different stacking aren't told apart. Wavenumbers are with the slab held still, so by the reduced mass the stretch of a bond to one of its atoms is too low, by up to about half where that atom is much the lighter.", "search": "The learned potential PET-MAD relaxed 112 starts, which were made by docking it at random sites. It then tried 96 changes to the lowest. Another learned potential relaxed 144 more starts. DFT relaxed 5 of the proposed structures.", "known_errors": ["Against 9 binding energies of H, O and small molecules on Ru, Rh and Ir, derived from measurements, the mean absolute error was 0.33 eV (29% of the mean size) in rev-vdW-DF2, 0.49 (43%) in r²SCAN+rVV10, 0.33 (29%) in optB88-vdW and 0.29 (25%) in RPBE. In rev-vdW-DF2, all of them were too strong. RPBE's error is mostly that of NH₃ and two alkanes, which it binds too weakly or not at all. In rev-vdW-DF2, 7 differences between them of over 0.2 eV (0.61 on average) were 25% off, and 100% had the right sign. So rev-vdW-DF2 missed our pass mark (0.2 eV and 25%, with differences under 50% off and 85% right in sign). Trends between faces are barely tested. No measured case had a halogen, a precursor or a large ligand, or was on Mo or a compound.", "A random 75 early fragments were searched again, about three times as hard and from another seed. In rev-vdW-DF2 that found a state over 0.1 eV lower (3% of a mean formation energy) in 6 of them, by at most 0.8 eV. The larger ones among them had had about 50 to 65 starts on PET-MAD, where later ones have 112."], "first_starts_that_became_something_else_on_PET-MAD": {"cyclo[CCHCHCHCHCH]*": 5, "CHCHCHCHCCH*": 3, "cyclo[CCH(CHCHCH)CH]*": 2, "cyclo[CH(C)CHCHCHCH]*": 1, "others": 4}, "formation_energy_eV": {"reaction": "6 CH4(g) → CHCHCHCHCHC* + 9.5 H2(g)", "rev-vdW-DF2": 7.17, "r²SCAN+rVV10": 7.97, "optB88-vdW": 7.24, "RPBE": 9.41, "range": "2.24 eV, 28% of their mean size (0.80 eV without RPBE)", "signs": "agree"}, "in_rev-vdW-DF2": {"bonded": "C to 2 Ru and 1 Si (×2); C to 1 Ru (×2); H to 1 Ru", "bonds_to_the_slab_Å": {"C1–Si(s)": [1.8], "C1–Ru(s)": [2.09, 2.12], "C2–Ru(s)": [2.33], "C8–Ru(s)": [2.26], "C10–Si(s)": [1.84], "C10–Ru(s)": [2.25, 2.35], "H11–Ru(s)": [1.94]}, "own_bonds_Å": {"C1–C2": 1.41, "C2–C4": 1.46, "C4–C6": 1.36, "C6–C8": 1.48, "C8–C10": 1.42, "C10–H11": 1.16}, "bader_charge_e": -1.98, "bader_charges_e": {"C1": -1.04, "C2": -0.08, "C4": -0.02, "C6": -0.04, "C8": -0.07, "C10": -0.91}, "work_function_eV": {"clean": 5.14, "with_it": 4.47}, "d_band_centre_of_the_bonded_atoms_when_clean_eV": -1.33, "largest_move_of_a_slab_atom_Å": 0.35, "wavenumbers_cm-1": "116 158 236 262 328 395 413 455 504 548 580 618 691 774 809 834 868 912 974 1024 1153 1199 1217 1266 1322 1385 1396 1549 2328 2977 3025 3061 3083", "poses_and_their_eV_above_it_on_the_structures_mesh": [["C to 2 Ru and 1 Si (×2); C to 1 Ru (×2); H to 1 Ru", 0.0], ["C to 2 Ru and 1 Si; C to 1 Ru (×2); C to 1 Ru and 1 Si", 0.17], ["C to 2 Ru and 1 Si (×2); C to 1 Ru (×3); C to 1 Ru and 1 Si", 0.26], ["C to 2 Ru and 1 Si; C to 1 Ru (×3); C to 1 Si; C to 2 Ru", 0.29], ["C to 1 Ru and 2 Si; C to 1 Ru (×4); C to 2 Ru and 1 Si", 0.63]], "structure_Å": "C1 0.00 0.00 1.10; C2 0.01 0.98 2.11; H3 0.97 1.27 2.56; C4 -1.20 1.36 2.84; H5 -1.21 2.31 3.38; C6 -2.30 0.57 2.80; H7 -3.24 0.89 3.26; C8 -2.25 -0.78 2.20; H9 -1.58 -1.48 2.71; C10 -3.28 -1.36 1.42; H11 -3.47 -2.47 1.68; Si(s) 1.17 -0.89 0.05; Ru(s) -1.65 -0.69 0.02; Ru(s) -0.05 1.75 -0.08; Si(s) -4.32 -0.47 0.19; Ru(s) -3.15 -3.14 -0.11"}, "run_times": ["a search for a fragment's poses with the learned potential PET-MAD (75 atoms): 676 s on 16 vCPUs (AMD EPYC).", "relaxations with a learned potential, and not DFT (75 atoms): 23 s on one shared H100.", "rev-vdW-DF2 relaxation of a slab, 6 runs (64 to 75 atoms): 22 to 79 s each on 16 vCPUs (AMD EPYC).", "rev-vdW-DF2 single point on a slab, with a search for lower electronic states, 3 runs (64 to 75 atoms): 13 to 156 s each on 16 vCPUs (AMD EPYC).", "r²SCAN+rVV10 single point on a slab, with a search for lower electronic states, 2 runs (64 to 75 atoms): 57 to 71 s each on 16 vCPUs (AMD EPYC).", "optB88-vdW single point on a slab, with a search for lower electronic states, 2 runs (64 to 75 atoms): 25 to 50 s each on 16 vCPUs (AMD EPYC).", "RPBE single point on a slab, with a search for lower electronic states, 2 runs (64 to 75 atoms): 15 to 32 s each on 16 vCPUs (AMD EPYC).", "rev-vdW-DF2 force constants of an adsorbate by finite differences in the DFT code, 2 runs (75 atoms): 397 to 410 s each on 16 vCPUs (AMD EPYC, Intel Xeon)."]}